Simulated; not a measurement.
{"formula": "CuNbO3", "space_group": "P2_1/c", "property": "point defect", "of": {"defect": "interstitial Cu"}, "method": {"name": "HSE06 supercell at one k-point, with the atoms held where r²SCAN left them after a search in PBEsol, and corrected for its size", "program": "VASP 6.6.1, with our DFT code for the band gap and the permittivities, and pydefect 0.10.1 for the correction"}, "notes": ["Charges from +3 to −1 were calculated, in a supercell of 80 atoms whose images lie 10.2 Å apart. There, at one mean-value k-point, away from Γ, VASP relaxed 13 defect structures with PBEsol, and then, with r²SCAN, the best at each charge that the defect held. A relaxation stops, often at its first step in the second functional, once it is predicted to gain under 4 meV more in the first or 8 meV in the second, and that gain is counted. One that runs out of steps may have up to 50 meV left. The size correction (after Kumagai and Oba) uses a static permittivity of 35 to 54 by axis.", "VASP then ran HSE06 on four of the defect's structures and on the perfect cell, with the atoms held. Those are the states that were stable in r²SCAN or might become so, with any other spin that lay lowest in PBEsol but that neither of the two could hold, and the hybrid hasn't tested any other charge. The valence-band top is the perfect cell's highest level, moved by r²SCAN's step from its k-point to the true top, and the gap of 1.8 eV is HSE06's by our DFT code.", "Only its likeliest places were calculated, so a lower one may have been missed.", "The remaining notes are on the crystal's structure and ground state.", "A real form can lie above another if it is made at high pressure or temperature. DFT can also misrank two forms, as r²SCAN puts rutile above anatase, and hcp Co above bcc.", "r²SCAN binds monovalent Cu in oxides too weakly against divalent Cu and the metal, by about 0.1 eV for each Cu atom in our test against measurement. So it makes Cu₂O unstable against CuO and Cu, though the real one is stable.", "r²SCAN puts Cu's and Ag's filled d levels too high, so such a compound's gap is typically 0.8 to 1.5 eV too narrow, and can close."], "caution": "Some of these results are doubtful; see the notes after them.", "values": {"stable_charges": null, "transition_levels": null}, "structure": {"cell": {"a": 5.65, "b": 5.115, "c": 7.685, "beta": 95.35}, "sites": [["Cu", "4e", 0.2403, 0.2303, 0.0025], ["Nb", "4e", 0.2584, 0.732, 0.2815], ["O", "4e", 0.0527, 0.0646, 0.8079], ["O", "4e", 0.247, 0.6215, 0.0056], ["O", "4e", 0.437, 0.0549, 0.1917]], "relaxed_in": "r²SCAN", "starting_structure": "a measured one from the Crystallography Open Database"}, "ground_state": {"method": "r²SCAN", "program": "our DFT code", "energy_above_hull_meV_per_atom": 73, "magnetic_order": "none"}, "notes_on_the_results": {"notes": ["Its levels in HSE06 aren't settled, since not every run finished soundly.", "Counting from the valence-band top, the study from r²SCAN's energies, in the same gap, has (+2/+1) at 0.86 eV; (+1/0) shallow, under 0.01 eV from the conduction-band bottom by a hydrogen-like model.", "These further numbers aren't settled. A state at a charge of 0 isn't counted, since some of the charge is in a band. If it is counted, then by HSE06's own states, at +2, +1 and 0, (+2/+1) lies 0.48 eV above the valence-band top, and (+1/0) lies 0.11 eV below the conduction-band bottom. The energy of so spread an electron depends on the cell. At its one k-point, the perfect crystal's lowest empty level lies 0.09 eV above the conduction-band bottom, and the electron gains up to 0.15 eV by exchange with itself.", "The remaining notes are on the crystal's structure and ground state.", "The crystal's relaxation began in space group Pc with 20 atoms in the primitive cell, and ended within 0.03 Å of the higher symmetry of space group P2_1/c.", "Another structure of this formula, a measured one (COD 1530352) in space group C2/m, lies 41 meV per atom below the crystal."], "on_the_method": {"known_error": "This sort of defect wasn't checked systematically, but donors' levels deeper than 0.1 eV were 0.3 eV from measured ones on average, and anion vacancies' 0.5 eV."}}, "run_times": {"this_property": ["Our DFT code, r²SCAN single point (20 atoms, 48 k-points): 16 s on 4 vCPUs (Intel Xeon).", "Our DFT code, r²SCAN single point (20 atoms, 168 k-points): 8 s on 16 vCPUs (AMD EPYC).", "Our DFT code, HSE06 single point with band energies (20 atoms, 72 k-points, bands at 4 k-points): 2.9 min on 16 vCPUs (Intel Xeon).", "Our DFT code, r²SCAN single point with band energies (20 atoms, 80 k-points, bands at 4 k-points): 19 s on 4 vCPUs (Intel Xeon).", "Our DFT code, r²SCAN DFPT Γ-point phonons, permittivity and Born charges with their ground state (20 atoms, 96 k-points, further k-points of its own for the field's response): 1.9 min on 16 vCPUs (AMD EPYC).", "pydefect, finite-size charge corrections, 17 runs: 2 to 4 s each on 4 vCPUs, summing to 45 s.", "Its runs, timed or not, include those on the perfect crystal, and the semilocal search for the defect's structures."]}}